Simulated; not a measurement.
{"formula": "FeC2O4·2H2O", "space_group": "C2/c", "property": "electric field gradients and quadrupole couplings", "method": {"name": "r²SCAN+U+rVV10 (U = 2.5 eV on Fe)", "program": "dft", "known_error": "In our tests on 74 crystals, none a known magnet or with a U, 83 quadrupole couplings lay typically 10% from the measured ones, but small ones can be far off, and in four salts with nearly degenerate d orbitals Fe's Mössbauer splittings were mostly 1.6 to 3 times too large."}, "notes": ["The gradients are for atoms at rest. Vzz is the tensor's principal value of largest size. A coupling is the size of eQVzz/h, for the isotope's tabulated quadrupole moment Q (Stone, IAEA, INDC(NDS)-0833, 2021). A site's number counts its element's sites in the structure's order.", "The gradients are those of the magnetic state, whose order, uneven filling of the orbitals or slight distortion can give a site a gradient or an asymmetry that the structure's symmetry forbids. Where it makes a site's atoms differ, the largest is given. An NQR line leaves out the hyperfine field of that order, which would split it.", "Our tests had no ²H. Where water or a CH₃, NH₃ or NH₄ group turns, a measured coupling is an average, and can be far smaller.", "The remaining notes are on the crystal's structure and ground state.", "In our tests on oxides, the gap in r²SCAN with a U missed measured ones by 0.5 eV on average, and was about as often too wide as too narrow.", "r²SCAN+U+rVV10 can choose the wrong magnetic order, or give one to a crystal that really has none."], "caution": "Some of these results are doubtful; see the notes after them.", "structure": {"cell": {"a": 11.07, "b": 5.585, "c": 9.292, "beta": 124.43}, "sites": [["Fe", "4e", 0, 0.0603, 0.25], ["H", "8f", 0.1696, 0.157, 0.1433], ["H", "8f", 0.2287, 0.3835, 0.6499], ["C", "8f", 0.0517, 0.4384, 0.8512], ["O", "8f", 0.0891, 0.3617, 0.4262], ["O", "8f", 0.0901, 0.2381, 0.9247], ["O", "8f", 0.1844, 0.0583, 0.2395]], "relaxed_in": "r²SCAN+U+rVV10 (U = 2.5 eV on Fe)", "starting_structure": "a measured one from the Crystallography Open Database"}, "values": {"sites": {"Fe": {"Vzz_1e21_V_per_m2": 17.4, "asymmetry": 0.22}, "H1": {"Vzz_1e21_V_per_m2": 3.36, "asymmetry": 0.1, "isotope": "2H", "quadrupole_coupling_size_MHz": 0.232, "highest_NQR_line_MHz": 0.18}, "H2": {"Vzz_1e21_V_per_m2": 3.27, "asymmetry": 0.1, "isotope": "2H", "quadrupole_coupling_size_MHz": 0.226, "highest_NQR_line_MHz": 0.175}, "C": {"Vzz_1e21_V_per_m2": 3.67, "asymmetry": 0.27}, "O1": {"Vzz_1e21_V_per_m2": -11.0, "asymmetry": 0.67, "Vzz_axis": "at 87° to its shortest bond (to C)", "isotope": "17O", "quadrupole_coupling_size_MHz": 6.79, "highest_NQR_line_MHz": 1.9}, "O2": {"Vzz_1e21_V_per_m2": -11.2, "asymmetry": 0.67, "Vzz_axis": "at 87° to its shortest bond (to C)", "isotope": "17O", "quadrupole_coupling_size_MHz": 6.95, "highest_NQR_line_MHz": 1.94}, "O3": {"Vzz_1e21_V_per_m2": -12.1, "asymmetry": 0.83, "Vzz_axis": "at 83° to the line to its nearest atom, an H", "isotope": "17O", "quadrupole_coupling_size_MHz": 7.52, "highest_NQR_line_MHz": 2.05}}}, "ground_state": {"method": "r²SCAN+U+rVV10", "program": "dft", "energy_above_hull_meV_per_atom": 40, "magnetic_order": "antiferromagnetic"}, "notes_on_the_results": {"notes": ["By Löwdin's projections, O1's p orbital along the axis of Vzz holds 1.80 electrons, and the two across it 1.52 each on average; O2's p orbital along the axis of Vzz holds 1.80 electrons, and the two across it 1.52 each on average; O3's p orbital along the axis of Vzz holds 1.93 electrons, and the two across it 1.59 each on average. These counts move charge from anions to cations, so they compare only between sites with like neighbours, and to about 0.03 electron. In our tests such counts followed large changes of a gradient, but not always those of about 10%.", "Where the asymmetry is near 1, Vzz's sign and axis say little.", "The remaining notes are on the crystal's structure and ground state.", "Its volume ends 9% smaller and its cell's a ends 8% shorter than in the measured structure from which it began. The calculation leaves out thermal and zero-point expansion.", "The electrons with a U may settle in several states, and this is the lowest that a search found in this cell."]}, "run_times": {"this_property": ["r²SCAN+U+rVV10 single point with electric field gradients (52 atoms, 96 k-points, spin-polarised): 60 s on 16 vCPUs (AMD EPYC).", "r²SCAN+U+rVV10 single point (52 atoms, 96 k-points, spin-polarised): 89 s on 16 vCPUs (AMD EPYC).", "Together these used 40 vCPU-minutes."]}}